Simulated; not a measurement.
{"formula": "K3Na3VBr8", "space_group": "R-3m", "property": "refractive index and optical absorption", "method": {"name": "r²SCAN+U+rVV10 by independent particles, moved to HSE06's gap, without excitons, local fields, phonons or spin–orbit coupling", "program": "dft", "known_error": "We have no test on magnets, and in our tests on 54 other crystals with direct gaps over 1.2 eV, it missed the refractive index measured below the gap by 3% on average."}, "notes": ["In a magnet one shift for all transitions is crude, and those within an ion's own shell, which colour many such crystals, are missing.", "The onsets share the error of HSE06's gap. In our tests on 44 magnetic insulators of 3d metals, HSE06 missed the measured gap, mostly an edge of absorption, by 0.7 eV on average, and was usually too wide.", "Coordinates of k are in the reciprocal axes of the conventional cell.", "The remaining notes are on the crystal's structure and ground state.", "In our tests on five chlorides and bromides, the gap in r²SCAN with a U was up to 1.5 eV too narrow.", "r²SCAN+U+rVV10 can choose the wrong magnetic order, or give one to a crystal that really has none."], "caution": "The crystal's structure or ground state is in some doubt; see the notes after the results.", "structure": {"cell": {"a": 8.487, "c": 22.265}, "sites": [["K", "9d", 0.5, 0, 0.5], ["Na", "9e", 0.5, 0, 0], ["V", "3a", 0, 0, 0], ["Br", "6c", 0, 0, 0.2595], ["Br", "18h", 0.1524, 0.8476, 0.0679]], "relaxed_in": "r²SCAN+U+rVV10 (U = 1 eV on V)", "starting_structure": "a calculated one from the Alexandria database"}, "values": {"refractive_index_at_long_wavelengths": 1.66, "electronic_permittivity": 2.75, "refractive_index_at_589_nm": 1.68, "refractive_index_at_589_nm_by_polarisation": {"across c": 1.68, "along c": 1.69}, "birefringence_at_long_wavelengths": 0.004, "birefringence_at_589_nm": 0.004, "abbe_number": 39, "onset_of_direct_absorption_at_1_per_μm_eV": 5.89, "onset_above_band_gap_eV": 1.85, "onset_of_direct_absorption_at_10_per_μm_eV": 6.07, "direct_absorption_at_589_nm_per_μm": 0, "efficiency_of_an_ideal_solar_cell_0.5_μm_thick_by_direct_absorption_percent": 0.0}, "ground_state": {"method": "r²SCAN+U+rVV10", "program": "dft", "energy_above_hull_meV_per_atom": 27, "magnetic_order": "ferromagnetic", "kind_of_order_is_decided_in_this_method": false}, "notes_on_the_results": {"notes": ["Every transition is moved up by 0.98 eV, which makes the least direct gap 4.10 eV, as in HSE06. The band gap in HSE06 is 4.04 eV, and without phonons nothing is absorbed between the two.", "The transition across r²SCAN+U+rVV10's least direct gap, at the zone-boundary point k = (0, 0.5, 1), is forbidden or nearly so: its Kane energy 2|p|²/m is under 0.01 eV. The first transition at that point whose mean Kane energy is 1 eV or more lies 2.25 eV higher.", "Direct absorption that is under 1 per μm, but can still matter in a thick piece, begins at the least direct gap of 4.10 eV.", "The polarisations' onsets lie close together: their spread, from where one reaches 1 per μm to where all do, is 0.06 eV.", "Up to 11 eV, the mean ε₂, smoothed by 0.1 eV, has peaks of 2.6 at 7.7 eV and 4.5 at 9.1 eV.", "The remaining notes are on the crystal's structure and ground state.", "The magnetic order is undecided, since the lowest states are too close to rank with confidence. The spins lie 8.5 Å or more apart and hardly couple, so they would be paramagnetic at all but the lowest temperatures.", "The gap depends on the order: in r²SCAN+U+rVV10 and on the same k-points, another state, with opposed spins and no net moment, has a gap that is 0.08 eV wider."]}, "run_times": {"this_property": ["HSE06 single point with band energies (15 atoms, 16 k-points, bands at 2 k-points, spin-polarised): 27 s on 16 vCPUs (AMD EPYC).", "r²SCAN+U+rVV10 single point with independent-particle optics (15 atoms, 108 k-points, 149 bands, k·p interpolation between the k-points, spin-polarised): 37 s on 16 vCPUs (Intel Xeon).", "r²SCAN+U+rVV10 single point with independent-particle optics (15 atoms, 108 k-points, 1 k-point for the optics, 39 empty bands, spin-polarised): 41 s on 16 vCPUs (Intel Xeon).", "Together these used 28 vCPU-minutes."]}}